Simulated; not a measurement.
{"formula": "Sc4MnRh5", "space_group": "P4/mmm", "property": "optical response and colour of a metal", "method": {"name": "r²SCAN", "program": "dft", "known_error": "In our tests on 21 metals, its reflectance near 633 nm missed the measured one by 4 percentage points in the median, but by 19 to 28 in copper, TiN and AuAl₂, and in an earlier test by 38 in VN."}, "notes": ["The spectrum is that of independent particles, without local fields or spin–orbit coupling. The free electrons' damping isn't calculated, but taken as 0.1 eV. The transitions between bands are smeared by 0.1 eV, and their lifetimes, which would smooth peaks and dips, are left out.", "A reflectance is a flat surface's at normal incidence, and the colour is that of its mirror reflection in daylight. They and ε are means over polarisations. The film is free-standing and has that mean ε, and the sunlight is AM1.5G. The sphere is far smaller than the wavelength, and a value for a range is a mean over photon energy. The dip is the lowest clear local minimum from 390 to 750 nm, and its place is only rough.", "These are the figures of the magnetic order that is given, and can change much with that order. The plasma energy and colour can be far off if the moments are false.", "The lowest plasmon is taken as the first energy at which ε₁ rises through zero with an ε₂ under 2, or under 5 if that zero is sharp. The strongest peak of energy loss can lie far higher. Over 8 eV ε₁ often grazes zero, so the plasmon can be many eV wide, and another zero could have counted. Its energy hasn't been tested against measurement.", "The remaining notes are on the crystal's structure and ground state.", "r²SCAN can give a metal moments that are too large, or that the real one lacks, and can choose the wrong order."], "structure": {"cell": {"a": 3.189, "c": 15.769}, "sites": [["Sc", "2g", 0, 0, 0.1915], ["Sc", "2g", 0, 0, 0.3972], ["Mn", "1a", 0, 0, 0], ["Rh", "1d", 0.5, 0.5, 0.5], ["Rh", "2h", 0.5, 0.5, 0.0944], ["Rh", "2h", 0.5, 0.5, 0.2964]], "relaxed_in": "r²SCAN", "starting_structure": "a calculated one from the Alexandria database"}, "values": {"unscreened_plasma_energy_of_free_electrons_eV": 4.03, "polarisation_of_plasmon_and_onset": "none, as they are those of the mean ε", "lowest_plasmon_eV": 10.6, "interband_onset_eV": null, "reflectance_percent": {"450 nm": 34, "550 nm": 44, "633 nm": 58, "650 nm": 59}, "permittivity_at_633_nm": {"ε1": -5.9, "ε2": 12}, "dip_in_reflectance": {"wavelength_nm": 420, "reflectance_percent": 33}, "interband_ε2": {"0.5 eV": 90, "0.75 eV": 67, "1 eV": 44, "1.25 eV": 32, "1.5 eV": 20, "2 eV": 11, "3 eV": 8.5, "5 eV": 13}, "plasmonic_quality_−ε1/ε2_at_633_nm": 0.48, "colour_CIELAB": {"L*": 73, "a*": 7, "b*": 13, "C*": 15}, "sunlight_absorbed_by_an_opaque_piece_percent": 41, "daylight_through_a_10_nm_film_percent": 41, "width_of_hyperbolic_range_eV": 0.0, "absorption_of_a_small_sphere_in_water_um2_per_um3": {"400 to 700 nm": 21, "700 to 1350 nm": 5.2}, "mean_interband_ε2_from_800_to_2500_nm": 49}, "ground_state": {"method": "r²SCAN", "program": "dft", "energy_above_hull_meV_per_atom": 20, "magnetic_order": "ferromagnetic"}, "notes_on_the_results": {"notes": ["The mean ε₁ first rises through zero at 2.34 eV, but with an ε₂ of 9.1 that is too damped to count as a plasmon. The lowest zero that is sharp, or has little loss, is the plasmon at 10.60 eV.", "Up to 8 eV, the mean ε₂ of the transitions between bands has a local peak of 22 at 4.5 eV. It is already over 1 at 0.3 eV, the lowest energy that is looked at, so no onset is given. A clear window, in which it stays under 1 just above the plasmon, is looked for only where the plasmon lies under 5 eV.", "Between 0.5 and 5 eV, a small sphere of it in water absorbs with its most prominent peak at 2.27 eV, where its cross-section for each volume is 24 μm² per μm³ and ε is −0.85 + 9.1i for the polarisation that absorbs most. By 5 eV that cross-section has risen further, to 38. The sphere's plasmon needs ε₁ near −3.5 and a small ε₂."]}, "run_times": {"this_property": ["r²SCAN single point with independent-particle optics (10 atoms, 576 k-points, 288-point k-mesh for the optics, 174 bands, k·p interpolation between the k-points, spin-polarised): 84 s on 16 vCPUs (AMD EPYC)."]}}